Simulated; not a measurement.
{"property": "capture of carriers at a defect's level", "host": "quartz-type GeO₂", "formula": "GeO2", "space_group": "P3_121", "defect": "a vacancy of Ge", "symbol": "v_Ge", "level": "(-2/-3)", "method": "Every value is calculated by DFT, and not measured, in our plane-wave PAW DFT code. Each is under its method's name: the screened hybrid HSE06; DD-r²SCAN, which is r²SCAN with a share of 1/ε∞ = 0.339 of unscreened exact exchange; the middle-range hybrid HISS; or plain r²SCAN, whose gap is too narrow. The cell has 126 sites, on r²SCAN's lattice, with one mean-value k-point and smooth cutoffs centred on 510 eV (HSE06 and HISS) and 540 eV (DD-r²SCAN and r²SCAN). Each charge's start came from a search of many sites, shapes and spins in r²SCAN and HSE06, on an earlier build. HSE06 relaxed those starts. To find two states that a downhill path joins, one charge's structure is then given the other charge and relaxed. Each method relaxed both states at those spins, and followed each along the line through the minima, with closed shells kept unpolarised. Lower electronic states were searched for at both minima's structures, and not at the other points. The points take a looser SCF tolerance than the default, which moved a test's energy by under 0.2 meV. Where the carrier leaves its orbital on the defect, the difference of the two curves is extended as a straight line. Levels have Kumagai and Oba's correction (Phys. Rev. B 89, 195205), and count from that method's own band edges. The ions beyond the cell are added, as a second vibration that a point charge displaces, to the relaxation energies, Huang–Rhys factors, light, barriers and cross-sections. Cross-sections follow Alkauskas, Yan and Van de Walle (Phys. Rev. B 90, 075202), on each method's anharmonic curves. All take HSE06's electron–phonon coupling with the bands within 26 meV of the edge, uncorrected for the cell's charge, and a point charge's Sommerfeld factor at HSE06's harmonic mean mass. That analysis is by our own code. There is no spin–orbit coupling, dispersion term, vibrational entropy or narrowing of the gap by vibrations.", "lab_check": {"result": "This kind missed most of the marks that were set before it was compared with measurements. Only its levels passed. The figures are HSE06's, mostly for Si, Ge and GaN, and no gate oxide or silicon nitride was checked.", "levels": "Passed in HSE06 and DD-r²SCAN, and missed in the other two. 55 of 57 were found, and missed by 0.13 eV on average (10% of the gap), and by up to 0.67. DD-r²SCAN's missed by 0.13, HISS's by 0.18 and r²SCAN's by 0.28. Differences within a host missed by 0.14 eV, which is 90% of their mean size, though those over 0.2 eV had the right sign in 93% of pairs. The only three in oxides (Ga₂O₃ and ZnO) were all about 0.4 eV too shallow (34 to 71% of their depth). HSE06's gaps of GaN and AlN are 8% too narrow, and the other hybrids' 5 to 16% too wide. Oxides' gaps may be further off.", "relaxation_energies": "Missed. 20 were too large by 0.17 eV on average (53% of the measured mean), as an offset and not a factor, and the other hybrids' were larger still. In GaN about 0.07 eV of that comes from how the measured ones are defined. Changes within a host were good to 28%, and those over 0.1 eV had the right sign in 96% of pairs. Ten phonon energies were 37% too low, largely as they leave out the ions beyond the cell.", "light": "Missed. All 16 energies were too low, by 0.45 eV on average (17%; DD-r²SCAN's missed by 12% and HISS's by 11%) and by up to 1.3 in ZnO, though changes over 0.2 eV within a host all had the right sign. Ten widths in GaN were within 11% on average, but their order was unreliable.", "cross_sections": "Missed badly. 30 of 44 got a value. The 16 that release under three times their relaxation energy were off by a median factor of 10, and by up to 10⁵. The other 14 were off by a median factor of about 6,000, and by up to 10¹⁰ or more, nearly all too low, as were all 7 at attractive centres.", "barriers": "Missed. The cross-sections' own had a value for only 11, which missed by 0.02 eV on average, or as much as their size. Of the 16 classical barriers on the curves, 8 were under 0.1 eV, and the rest were 0.12 to 2.3 eV. So a high barrier or a small cross-section here doesn't show that the real capture is slow."}, "known_error": "A random sample, of 69 levels of 25 defects, was repeated in HSE06 in a cell about twice as large, at one k-point. In gaps over 2 eV the levels moved by 0.3% of the gap on average, the relaxation energies by 1.5% of their mean and the barriers by 5% of theirs. In narrower gaps those were 1.3%, 7% and 27%, the last mostly in a few cases. Cross-sections typically moved under twofold, but at worst by over 10⁵ (in Ge). By the later, fuller set of those repeats, about one in nine distances between the minima, and one in seven Huang–Rhys factors, moved by 10% or more. Searching 26 crossings in all coordinates changed their barriers by about 20% of their mean, and lowered 5 by over 0.1 eV. In a small cell, VASP's HSE06 repeated 172 sums of the two relaxation energies to 0.3% of their mean in the wider gaps, and to 0.5% in the narrower. In one more it ended in another electronic state, and was 55% higher. A barrier that rests on an extended curve is rough. Searching 61 defects again, with three times the random moves, found a lower state at 7 of their 183 stable charges (4%).", "definitions": "Q is the mass-weighted distance along the straight line from the higher charge's minimum (x = 0) to the lower's (x = 1). A charge's relaxation energy is its energy at the other's structure above its own minimum. Its phonon energy is from the cell's curvature along Q about that minimum, and its Huang–Rhys factor counts the phonons in its relaxation. A barrier on the curves is the least classical energy at which the two states meet, with the carrier at its band's edge. Tunnelling or a crossing off the line can make a real activation energy far lower, and a repulsive centre's field adds to it. Marcus's is (released − λ)²/4λ, for the mean relaxation energy λ, where the two are within twofold. A capture is inverted if it releases more than the final charge's relaxation energy. Light's energies are vertical ones, between the level and that band's edge. They're given where they lie in the gap and both charges keep the carrier on the defect, and don't show that it glows. A width is at half height, for a Gaussian. It takes one vibration along the line for all those in the cell, and so is narrower than they would give wherever soft and stiff ones both take part. A cross-section is for direct capture by many phonons alone, into one final structure, and is the coefficient over √(3kT/m), with the density-of-states mass. It leaves out capture through excited or hydrogen-like states, other vibrations, Auger capture and light, so a real one can be far larger. The carrier is taken to be in its band, though many oxides trap holes by themselves. A host's atom between the sites, with an empty site beside it, has sometimes just swung aside by about 1 Å, with its bonds whole. A small v is a vacancy.", "notes_with_values_in_HSE06_unless_they_name_another_method": ["Some of these results are doubtful; see the notes after them."], "band_gap_eV": {"HSE06": 5.58, "DD-r²SCAN": 7.82, "HISS": 6.91, "r²SCAN": 4.22}, "level_above_valence_band_eV": {"HSE06": 4.89, "DD-r²SCAN": 5.8, "HISS": 5.58, "r²SCAN": 3.8}, "distance_between_the_minima_u½Å": {"HSE06": 19.54, "DD-r²SCAN": 20.48, "HISS": 20.24, "r²SCAN": 19.51}, "longest_move_of_an_atom_Å": {"HSE06": 1.63, "DD-r²SCAN": 1.69, "HISS": 1.68, "r²SCAN": 1.62}, "part_of_each_relaxation_energy_from_ions_beyond_the_cell_eV": 0.29, "states": [{"charge": -2, "net_spin_μB": 0, "structure_in_HSE06": "One O lies between the sites, with 2 Ge at 1.73 to 1.91 Å. A 2-fold site of O is empty, 1.18 Å from the O. A 4-fold site of Ge is empty, 2.85 Å from the O. The two empty sites are 1.74 Å apart. Of the host's other atoms, these have drawn together: O–O from 2.92 to 1.45 Å and Ge–O from 3.39 to 1.93 Å.", "relaxation_energy_eV": {"HSE06": 4.5, "DD-r²SCAN": 5.51, "HISS": 5.53, "r²SCAN": 3.22}, "phonon_energy_meV": {"HSE06": 52, "DD-r²SCAN": 53, "HISS": 54, "r²SCAN": 48}, "Huang_Rhys_factor": {"HSE06": 85.0, "DD-r²SCAN": 100.0, "HISS": 100.0, "r²SCAN": 64.0}}, {"charge": -3, "net_spin_μB": 1, "structure_in_HSE06": "One O lies between the sites, with 2 Ge at 1.73 to 1.89 Å. One O lies between the sites, with 2 Ge at 1.73 to 1.91 Å. A 2-fold site of O is empty, 1.23 Å from the O and 3.84 Å from the O. A 4-fold site of Ge is empty, 2.93 Å from the O and 2.91 Å from the O. A 2-fold site of O is empty, 3.88 Å from the O and 1.25 Å from the O. Those two atoms are 4.84 Å apart. Of the host's other atoms, these have drawn together: Ge–O from 3.42 to 1.98 Å.", "relaxation_is_a_rough_one_from_an_extended_curve_in": "HSE06, DD-r²SCAN, HISS and r²SCAN", "relaxation_energy_eV": {"HSE06": 3.57, "DD-r²SCAN": 1.35, "HISS": 1.11, "r²SCAN": 2.7}, "phonon_energy_meV": {"HSE06": 20, "DD-r²SCAN": 21, "HISS": 21, "r²SCAN": 19}, "Huang_Rhys_factor": {"HSE06": 170.0, "DD-r²SCAN": 54.0, "HISS": 42.0, "r²SCAN": 130.0}}], "electron_capture": {"reaction": "v_Ge(-2) + e⁻ → v_Ge(-3)", "centre": "repulsive", "energy_released_eV": {"HSE06": 0.69, "DD-r²SCAN": 2.02, "HISS": 1.34, "r²SCAN": 0.42}, "barrier_rests_on_an_extended_curve_in": "DD-r²SCAN, HISS and r²SCAN", "barrier_on_the_curves_eV": {"DD-r²SCAN": "0.2 to 1.8, by where the extension begins", "HISS": 0.03, "r²SCAN": "0.5 to 1.1, by where the extension begins"}, "Marcus's_barrier_eV": {"HSE06": 0.69, "r²SCAN": 0.55}, "absorbed_light_that_frees_the_carrier_eV": {"HSE06": 5.19, "DD-r²SCAN": 7.52, "HISS": 6.87, "r²SCAN": 3.64}, "no_cross_section": "No usable electron–phonon coupling was obtained."}, "hole_capture": {"reaction": "v_Ge(-3) + h⁺ → v_Ge(-2)", "centre": "attractive", "energy_released_eV": {"HSE06": 4.89, "DD-r²SCAN": 5.8, "HISS": 5.58, "r²SCAN": 3.8}, "barrier_on_the_curves_eV": {"DD-r²SCAN": 0.07, "HISS": 0.0, "r²SCAN": "not found, as the level stops moving"}, "Marcus's_barrier_eV": {"HSE06": 0.05, "r²SCAN": 0.06}, "emitted_light_eV": {"HSE06": 0.39, "DD-r²SCAN": 0.3, "r²SCAN": 0.58}, "no_cross_section": "No usable electron–phonon coupling was obtained."}, "agreement_between_methods": {"the_level_lies": {"in the gap's upper half": "HSE06, DD-r²SCAN, HISS and r²SCAN"}, "the_lower_barrier_on_the_curves_is": {"the hole's": "HSE06", "neither, within 0.05 eV or both too high": "HISS"}, "the_electron's_capture_is": {"not inverted": "HSE06 and r²SCAN", "inverted": "DD-r²SCAN and HISS"}, "the_hole's_capture_is": {"inverted": "HSE06, DD-r²SCAN, HISS and r²SCAN"}, "range_of_λ_among_the_hybrids_as_percent_of_its_mean": 20}, "atoms_in_HSE06": {"orbital_that_takes_the_carrier": "By Löwdin's projections at x = 0.5 and one k-point, which can make like atoms differ, it has 45% on O2 (mostly p), 31% on O3 (mostly p), 10% on O4 (mostly p) and 7% on O5 (mostly p), and 1% on the half of the atoms that is furthest from the defect.", "bonds_and_near_distances_that_change_most_Å_from_-2_to_-3": ["O2–O3 1.445 → 3.708", "Ge3–O4 1.934 → 3.508", "O3–O4 2.658 → 4.075", "Ge5–O3 3.222 → 1.907", "Ge4–O4 3.066 → 1.982", "O1–O3 3.906 → 4.844", "Ge3–Ge5 3.419 → 2.673", "O1–O4 3.804 → 4.545", "Ge4–O6 1.748 → 1.941"], "shortest_distances_between_a_vacancy's_neighbours_Å": ["O–O 1.45 → 3.71 (2.92 in the perfect crystal)", "O–O 2.72 → 3.34 (2.88 in the perfect crystal)", "O–O 2.66 → 4.08 (2.79 in the perfect crystal)", "O–O 3.72 → 3.90 (2.79 in the perfect crystal)", "O–O 3.80 → 4.55 (2.92 in the perfect crystal)", "O–O 3.91 → 4.84 (2.81 in the perfect crystal)"], "columns": "atom | place at x = 0, in Å from the defect's middle | move to x = 1, in Å | moments at x = 0 and 1, in μB | Bader charges likewise", "nearest_atoms": ["O1 | 1.33 0.03 -0.10 | 0.06 0.04 -0.09 | 0.00 0.00 | -1.26 -1.27", "O2 | -2.34 -0.35 -0.58 | 0.04 -0.47 -0.49 | 0.00 0.91 | -0.64 -0.64", "O3 | -2.46 0.93 0.09 | -0.28 1.51 0.55 | 0.00 0.00 | -0.64 -1.28", "Ge1 | 1.35 -0.65 -1.69 | 0.09 -0.05 -0.06 | 0.00 0.00 | 2.52 2.51", "O4 | -1.73 -0.71 2.04 | -0.49 -0.56 0.19 | 0.00 0.01 | -1.32 -1.28", "Ge2 | 3.22 -0.16 0.17 | 0.03 0.00 -0.02 | 0.00 0.00 | 2.57 2.57", "Ge3 | -2.63 0.99 1.91 | -0.70 1.06 0.31 | 0.00 0.00 | 2.59 2.51", "O5 | -3.53 2.63 1.60 | -0.94 0.77 0.48 | 0.00 0.00 | -1.30 -1.31", "Ge4 | -3.97 -0.66 4.13 | 0.45 -0.10 -0.50 | 0.00 0.00 | 2.58 2.61", "Ge5 | -3.82 3.83 0.43 | -0.04 0.14 0.01 | 0.00 0.00 | 2.59 2.57", "O6 | -4.87 0.07 5.44 | 0.29 -0.13 -0.33 | 0.00 0.00 | -1.31 -1.30"]}, "curves_in_HSE06": {"columns": "x | Q in u½Å | the cell's energy in eV above its own minimum, of v_Ge(-2) | of v_Ge(-3). Brackets mark a point that the curve leaves out, as one charge's electrons are changing their state there or before it, and a dash one that wasn't obtained.", "points": ["-0.13 | -2.62 | 2.660 | (4.718)", "-0.11 | -2.07 | 1.443 | (3.504)", "-0.07 | -1.46 | 0.621 | (2.685)", "-0.05 | -1.07 | 0.309 | (2.375)", "0.00 | 0.00 | 0.000 | (2.067)", "0.10 | 1.95 | 0.565 | 2.165", "0.20 | 3.91 | 1.607 | 1.525", "0.30 | 5.86 | 2.637 | 1.362", "0.40 | 7.81 | 3.423 | 1.369", "0.50 | 9.77 | 3.871 | 1.337", "0.60 | 11.72 | 4.097 | 1.176", "0.70 | 13.68 | 4.175 | 0.874", "0.80 | 15.63 | 4.168 | 0.490", "0.90 | 17.58 | 4.148 | 0.148", "1.00 | 19.54 | 4.209 | 0.000", "1.10 | 21.53 | 4.518 | 0.216", "1.17 | 22.78 | (4.946) | 0.632", "1.24 | 24.16 | (5.736) | 1.434", "1.30 | 25.50 | (6.908) | 2.637"]}, "host_crystal": {"primitive_cell_Å": ["4.9873 0.0000 0.0000", "-2.4936 4.3191 0.0000", "0.0000 0.0000 5.6746"], "supercell_matrix": [[0, 1, -2], [2, -1, 0], [-3, -2, 0]], "nearest_image_Å": 12.4, "means_over_directions_in_r²SCAN": {"optical_permittivity": 2.95, "static_permittivity": 5.92, "mean_longitudinal_optical_phonon_meV": 88}, "masses_of_one_band_and_valley_in_HSE06": {"electron": {"density_of_states": 0.41, "harmonic_mean": 0.41}, "hole": {"density_of_states": 10.0, "harmonic_mean": 4.3}}}, "notes_on_the_results": {"notes_with_values_in_HSE06_unless_they_name_another_method": ["This v_Ge(-2) lies 0.11 eV above the lowest that was found at that charge, and so is metastable. The level between the two charges' lowest states is at 5.01 eV from the valence band's edge.", "At the other charge's structure v_Ge(-2) has a lower electronic state than the one whose values are given: by 1.40 eV in HSE06 (net spin 2 μB), 2.33 eV in DD-r²SCAN (net spin 2 μB), 1.99 eV in HISS (net spin 2 μB) and 0.93 eV in r²SCAN (net spin 2 μB).", "v_Ge(-3) is never the lowest charge (a negative U), by at least 0.39 eV: -2 and -4 are equal at 4.62 eV from the valence band's edge.", "In HSE06, DD-r²SCAN, HISS and r²SCAN the charge correction of v_Ge(-3) is large or fits poorly, so the level is less sure.", "In HSE06 an atom moves by over 0.6 Å, so one straight vibration describes the change only roughly.", "In DD-r²SCAN the carrier changes its orbital on the defect between the minima. The curves keep to one orbital, so barriers beyond that change are less sure.", "In DD-r²SCAN, HISS and r²SCAN a curve has a hump between the minima, so the straight line is a poor path, and its barriers, phonon energies and cross-sections may be far off.", "In HISS the curves leave out one or more points at or between the minima, from where the energy or slope breaks from their trend, so barriers beyond that are less sure.", "In r²SCAN the level stops moving along the line before it reaches the valence band. An excited state, which an extended curve may follow, or other motions could still take it there, so this doesn't show that holes are captured slowly."]}, "run_times": ["HSE06 relaxation and search for lower electronic states in our DFT code, 4 runs (125 atoms): 17 to 30 s each on one H100.", "HSE06 in our DFT code: both charges' relaxations, the points of both curves, and the searches for lower electronic states (125 atoms): 261 s on one H100.", "HSE06 relaxation of the perfect supercell, and band edges in the primitive cell, in our DFT code (126 atoms): 12 s on one H100.", "DD-r²SCAN in our DFT code: both charges' relaxations, the points of both curves, and the searches for lower electronic states (125 atoms): 451 s on one H100.", "DD-r²SCAN relaxation of the perfect supercell, and band edges in the primitive cell, in our DFT code (126 atoms): 15 s on one H100.", "HISS in our DFT code: both charges' relaxations, the points of both curves, and the searches for lower electronic states (125 atoms): 401 s on one H100.", "HISS relaxation of the perfect supercell, and band edges in the primitive cell, in our DFT code (126 atoms): 29 s on one H100.", "r²SCAN in our DFT code: both charges' relaxations, the points of both curves, and the searches for lower electronic states (125 atoms): 2,049 s on 32 vCPUs (AMD EPYC 9755).", "r²SCAN relaxation of the perfect supercell, and band edges in the primitive cell, in our DFT code (126 atoms): 13 s on 32 vCPUs (AMD EPYC)."]}